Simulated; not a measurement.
{"material": "amorphous B₅₂H₂₇N₁₅C₆ at 1.741 g/cm³", "family": "covalent amorphous films", "design": {"base": "B", "second": "H", "second_percent": 27, "third": "N", "third_percent": 15, "fourth": "C", "fourth_percent": 6, "packing": 70}, "nominal_atomic_percent": {"B": 52.0, "C": 6.0, "H": 27.0, "N": 15.0}, "method": "One cell of this glass, which learned potentials quenched from the melt and DFT then relaxed. One cell's values scatter about the glass's. Springs hindered gas molecules from forming while it was hot, and where there is Si they also hinder any O from bonding to C or H. The density is an input. So fast a quench leaves far more dangling bonds than a real film has, and the composition may really crystallise or unmix. VASP then calculated the cells in r²SCAN+rVV10 at one k-point, without spin. A cell counts as relaxed if no force is over 0.15 eV/Å. A learned potential proposes how the ions follow a strain or a field, and directions in which it slides are pinned. That can leave one cell's modulus a fifth too high. The moduli are Voigt's averages, an upper bound. Neighbours are counted within 0.4 Å of the sum of their covalent radii but not across four-membered rings, and their means are over the atoms other than hydrogen. The mean bond length averages each kind of bond's median, and leaves out bonds to hydrogen. The formation energy is from the elements' crystals and molecules, whose runs had their own cutoff and k-meshes, with no correction. The electrons' responses are plain r²SCAN's. The spectrum is of independent electrons on a finer mesh, with the empty bands raised by HSE06's shift. The index is at 633 nm, from ε∞ in a finite field, with that spectrum's dispersion. A defect's absorption can pull a cell's index below √ε∞.", "check_against_measurements": {"summary": "Against measurements on deposited films, at their measured densities, this method's mean error, and its root-mean-square error in a change, were: Young's modulus 15% high and 31% (9 cases, and 4 with no value); index 31% high and 76% (10 cases, and 7 with no value); dielectric constant κ 4% low and 23% (13 cases, and 1 with no value). Over amorphous materials of all sorts, they were 1% high and 2% for 50 bond lengths, and 1% high and 13% for 53 coordination numbers. The index did no better than predicting no change. No formation energy or thermal conductivity was compared.", "properties": {"Young's modulus": {"bar": "missed, with an error in a change of 31%, against a bar of 22% and 143% for predicting no change", "least_change_taken_as_resolved": "37%"}, "dielectric constant κ": {"bar": "missed, with an error in a change of 23%, against a bar of 15% and 40% for predicting no change", "least_change_taken_as_resolved": "27%"}, "mean bond length": {"bar": "missed, with an error in a change of 2.7% among films, against a bar of 2% and 22% for predicting no change", "least_change_taken_as_resolved": "4%"}, "mean coordination number": {"bar": "missed, with an error in a change of 13% (15% among films), against a bar of 10% and 69% for predicting no change", "least_change_taken_as_resolved": "17%"}}, "failed": {"refractive index": "an error in a change of 76%, against a bar of 3.5% and 18% for predicting no change"}}, "atoms_in_the_cell": {"B": 63, "C": 7, "H": 33, "N": 18}, "density_g_per_cm3": 1.741, "mean_coordination": 4.489, "mean_bond_length_angstrom": 1.683, "formation_energy_ev_per_atom": -0.275, "pressure_gpa": 1.478, "refractive_index": 2.248, "electronic_dielectric_constant": 4.485, "hse06_gap_between_levels_at_gamma_ev": 1.89, "failures": ["It gave no ions' response. The learned potential, which proposes the ions' moves, kept sliding into other minima.", "It gave no elastic constants. The learned potential, which proposes the ions' moves, kept sliding into other minima."], "structure_from_the_learned_potential": {"cubic_cell_side_angstrom": 10.006, "positions_angstrom": {"B": [[3.181, 1.966, 9.574], [7.991, 5.322, 1.917], [1.667, 8.961, 9.571], [3.033, 1.005, 7.925], [4.518, 7.305, 3.704], [9.571, 6.149, 0.254], [7.727, 9.801, 6.102], [5.176, 3.661, 5.336], [4.151, 0.13, 1.516], [3.562, 1.459, 4.249], [8.824, 4.405, 9.346], [8.994, 2.792, 4.129], [3.184, 8.375, 9.152], [2.51, 5.009, 5.94], [6.886, 7.293, 3.049], [7.228, 3.983, 8.941], [0.193, 8.591, 0.233], [9.202, 7.495, 2.153], [3.912, 9.944, 3.326], [1.332, 9.845, 0.919], [9.672, 8.291, 6.039], [4.596, 9.414, 9.831], [9.35, 2.096, 1.94], [2.203, 9.485, 8.08], [1.515, 3.231, 2.787], [4.713, 4.152, 8.131], [5.576, 1.002, 6.316], [4.607, 0.934, 8.631], [4.362, 4.328, 3.716], [2.24, 0.352, 3.712], [3.431, 1.723, 1.375], [5.577, 5.155, 2.929], [4.746, 1.247, 0.316], [6.004, 9.164, 4.504], [9.854, 9.698, 1.904], [9.865, 3.746, 0.536], [8.45, 8.913, 3.957], [2.746, 4.495, 2.736], [8.764, 6.691, 7.83], [2.518, 0.305, 1.999], [7.027, 0.734, 8.255], [4.83, 2.649, 4.051], [0.964, 4.077, 5.612], [3.323, 2.756, 2.951], [3.914, 9.468, 8.07], [3.937, 3.634, 6.653], [4.632, 1.408, 2.704], [8.835, 9.086, 8.18], [3.024, 5.366, 4.213], [8.463, 0.393, 0.226], [2.105, 3.513, 6.771], [1.929, 1.95, 3.957], [1.661, 0.833, 9.18], [2.927, 8.869, 0.877], [1.34, 4.687, 3.858], [1.352, 2.342, 5.725], [1.743, 1.623, 0.835], [2.974, 2.058, 6.577], [4.461, 2.042, 5.652], [6.984, 2.932, 2.443], [6.358, 1.703, 0.368], [0.667, 3.045, 4.282], [4.165, 5.033, 5.444]], "C": [[2.799, 5.266, 1.355], [7.387, 6.401, 7.094], [4.506, 8.734, 4.241], [9.662, 4.69, 6.22], [0.722, 2.754, 1.414], [0.798, 7.553, 5.29], [6.683, 4.473, 2.11]], "H": [[6.461, 1.363, 3.736], [3.755, 5.735, 1.116], [3.309, 6.655, 3.831], [2.568, 4.601, 0.525], [1.809, 9.561, 4.457], [9.974, 5.506, 6.86], [3.404, 7.22, 8.987], [2.948, 7.898, 1.558], [2.329, 5.929, 6.661], [7.372, 6.83, 6.092], [1.71, 7.58, 5.875], [8.273, 2.664, 5.073], [6.941, 2.401, 1.223], [4.536, 8.981, 7.184], [0.532, 6.51, 5.198], [6.331, 3.878, 5.517], [1.671, 3.681, 7.872], [7.064, 5.371, 7.015], [5.598, 8.777, 9.941], [3.145, 3.119, 9.294], [0.557, 5.494, 3.491], [3.9, 8.793, 5.145], [4.096, 4.98, 8.729], [8.96, 5.054, 5.469], [2.055, 6.062, 1.343], [0.585, 1.549, 6.179], [4.789, 5.997, 5.777], [1.01, 7.91, 4.296], [0.663, 1.341, 8.766], [9.135, 3.962, 6.841], [6.606, 6.93, 7.663], [6.167, 4.511, 1.124], [1.585, 9.195, 7.123]], "N": [[5.937, 2.041, 3.175], [8.954, 0.772, 1.521], [6.001, 3.866, 8.62], [8.409, 2.726, 2.853], [6.428, 0.102, 5.531], [9.22, 5.851, 8.929], [7.976, 0.012, 7.485], [5.784, 1.133, 7.729], [9.948, 7.305, 0.953], [9.018, 9.262, 9.587], [9.41, 8.728, 2.87], [7.332, 1.053, 9.626], [8.771, 9.208, 5.322], [9.387, 7.982, 7.44], [9.124, 4.94, 1.062], [5.594, 6.598, 3.13], [8.048, 6.649, 2.473], [7.05, 8.576, 3.689]]}}, "structure_relaxed_by_dft": {"cubic_cell_side_angstrom": 10.006, "positions_angstrom": {"B": [[3.161, 1.958, 9.569], [8.016, 5.308, 1.99], [1.629, 8.929, 9.579], [3.058, 1.007, 7.962], [4.494, 7.297, 3.734], [9.547, 6.102, 0.302], [7.723, 9.774, 6.105], [5.163, 3.642, 5.203], [4.081, 0.056, 1.545], [3.359, 1.546, 4.442], [8.885, 4.351, 9.209], [8.958, 2.899, 4.14], [3.147, 8.334, 9.163], [2.608, 5.011, 6.041], [6.856, 7.299, 3.06], [7.305, 3.946, 8.792], [0.167, 8.52, 0.206], [9.166, 7.496, 2.169], [3.766, 9.907, 3.466], [1.283, 9.83, 0.906], [9.678, 8.272, 6.038], [4.552, 9.38, 9.887], [9.332, 2.086, 1.934], [2.231, 9.471, 8.091], [1.482, 3.292, 2.735], [4.751, 4.149, 8.119], [5.597, 1.018, 6.316], [4.632, 0.95, 8.663], [4.333, 4.308, 3.696], [2.189, 0.396, 3.727], [3.359, 1.763, 1.417], [5.546, 5.158, 2.927], [4.733, 1.215, 0.398], [5.999, 9.181, 4.51], [9.83, 9.677, 1.891], [9.816, 3.784, 0.543], [8.434, 8.912, 3.953], [2.716, 4.545, 2.726], [8.802, 6.643, 7.847], [2.448, 0.336, 2.004], [7.026, 0.709, 8.262], [4.697, 2.579, 3.975], [1.046, 4.158, 5.603], [3.223, 2.793, 2.933], [3.937, 9.417, 8.135], [3.993, 3.673, 6.628], [4.987, 1.292, 2.118], [8.824, 9.053, 8.178], [2.977, 5.33, 4.256], [8.448, 0.349, 0.228], [2.141, 3.473, 6.746], [1.81, 2.0, 3.886], [1.624, 0.796, 9.187], [2.9, 8.865, 0.908], [1.309, 4.73, 3.813], [1.369, 2.351, 5.651], [1.704, 1.636, 0.819], [3.039, 2.023, 6.532], [4.504, 2.046, 5.636], [6.976, 2.964, 2.505], [6.391, 1.69, 0.41], [0.623, 3.125, 4.276], [4.202, 5.025, 5.436]], "C": [[2.827, 5.318, 1.347], [7.42, 6.367, 7.11], [4.478, 8.738, 4.274], [9.757, 4.784, 6.236], [0.688, 2.749, 1.406], [0.844, 7.589, 5.288], [6.69, 4.468, 2.148]], "H": [[6.376, 1.319, 3.682], [3.786, 5.809, 1.155], [3.287, 6.647, 3.889], [2.656, 4.632, 0.512], [1.714, 9.641, 4.493], [0.074, 5.58, 6.902], [3.36, 7.173, 9.016], [2.91, 7.907, 1.617], [2.397, 5.937, 6.753], [7.386, 6.869, 6.135], [1.772, 7.712, 5.847], [8.217, 2.925, 5.084], [6.926, 2.529, 1.124], [4.6, 8.927, 7.278], [0.665, 6.525, 5.263], [6.339, 3.819, 5.312], [1.678, 3.575, 7.841], [7.117, 5.336, 6.946], [5.573, 8.779, 0.052], [3.157, 3.115, 9.302], [0.536, 5.576, 3.507], [3.923, 8.756, 5.223], [4.143, 4.97, 8.759], [9.054, 5.176, 5.499], [2.056, 6.09, 1.285], [0.652, 1.52, 6.128], [4.834, 6.002, 5.726], [0.994, 7.911, 4.264], [0.62, 1.267, 8.733], [9.225, 4.033, 6.831], [6.627, 6.834, 7.719], [6.217, 4.515, 1.139], [1.622, 9.167, 7.132]], "N": [[5.871, 1.996, 3.092], [8.953, 0.769, 1.498], [6.047, 3.842, 8.601], [8.384, 2.692, 2.867], [6.431, 0.108, 5.529], [9.256, 5.797, 8.95], [7.977, 10.004, 7.484], [5.784, 1.133, 7.744], [9.91, 7.274, 0.971], [8.985, 9.203, 9.59], [9.39, 8.734, 2.87], [7.314, 1.007, 9.635], [8.764, 9.168, 5.324], [9.398, 7.95, 7.442], [9.165, 4.928, 1.197], [5.556, 6.607, 3.131], [8.019, 6.659, 2.508], [7.024, 8.59, 3.688]]}}, "run_times": ["melt and quenches on learned NEPs in LAMMPS, and an anneal on PET-MAD-S 1.6, 6 runs (121 to 124 atoms): 5,543 to 7,809 s each on 4 vCPUs (AMD EPYC).", "r²SCAN+rVV10 relaxation in VASP, 5 runs (121 to 124 atoms): 661 to 3,288 s each on 16 vCPUs (AMD EPYC, Intel Xeon).", "r²SCAN response to a field in VASP, 3 runs (121 to 124 atoms): 1,324 to 2,526 s each on 16 vCPUs (AMD EPYC).", "r²SCAN+rVV10 force constants in VASP, 2 runs (121 to 124 atoms): 498 to 904 s each on 16 vCPUs (AMD EPYC, Intel Xeon).", "r²SCAN+rVV10 elastic constants in VASP, 4 runs (121 to 124 atoms): 1,012 to 2,033 s each on 16 vCPUs (AMD EPYC).", "HSE06 levels in VASP, 3 runs (121 to 124 atoms): 68 to 90 s each on 16 vCPUs (AMD EPYC, Intel Xeon).", "r²SCAN optical spectrum in VASP, 3 runs (121 to 124 atoms): 273 to 725 s each on 16 vCPUs (Intel Xeon).", "r²SCAN+rVV10 force constants in VASP, with no result: 485 s on 16 vCPUs (AMD EPYC).", "r²SCAN+rVV10 elastic constants in VASP, with no result: 399 s on 16 vCPUs (AMD EPYC)."]}